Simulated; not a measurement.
{"formula": "Hf3NbRu4", "space_group": "Pmmm", "property": "Bader charges", "method": {"name": "r²SCAN, with Bader's analysis of the density", "program": "our DFT code", "known_error": "In our tests on over 100 crystals, our DFT code's and VASP's mean charges of an element differed by 0.01 e in the median, and by about 0.3 e at most, in perchlorates, where our DFT code's match a calculation with all the electrons."}, "notes": ["Sites are numbered by element in the order of the structure's list, and are given only where an element's atoms differ by 0.05 e or more.", "A Bader charge is not an oxidation state: in a salt it's usually smaller, and in an alloy it also counts how the atoms share the space.", "Our own script averages the atoms' charges, and gives any maximum of the density on a bond between two like atoms of a non-metal or metalloid to those atoms.", "Electrons between the atoms, as in an electride, count as an atom's unless the density has a maximum there.", "The values leave out spin–orbit coupling."], "values": {"mean_charges_e": {"Hf": 1.57, "Nb": 1.12, "Ru": -1.46}, "charges_of_unlike_sites_e": {"Ru1": -1.56, "Ru2": -1.35, "Ru3": -1.46}, "mean_basin_volumes_Å3": {"Hf": 12.7, "Nb": 13.8, "Ru": 20.1}}, "structure": {"cell": {"a": 3.21, "b": 4.544, "c": 9.079}, "sites": [["Hf", "1a", 0, 0, 0], ["Hf", "2r", 0, 0.5, 0.2524], ["Nb", "1c", 0, 0, 0.5], ["Ru", "1f", 0.5, 0.5, 0], ["Ru", "1h", 0.5, 0.5, 0.5], ["Ru", "2s", 0.5, 0, 0.254]], "relaxed_in": "r²SCAN", "starting_structure": "a calculated one from the Alexandria database"}, "ground_state": {"method": "r²SCAN", "program": "our DFT code", "energy_above_hull_meV_per_atom": 28, "magnetic_order": "none"}, "run_times": {"this_property": ["Our DFT code, r²SCAN single point with Bader charges (8 atoms, 640 k-points): 51 s on 4 vCPUs (AMD EPYC)."]}}